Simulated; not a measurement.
{"material": "amorphous SiO₂/largely crystalline HfO₂ with an oxide layer of La, at 3.6×10¹⁴ cations/cm²", "family": "thinner and thicker dipole layers between amorphous silica and largely crystalline hafnia", "design": {"dopant": "La", "codopant": null, "share": 50, "cations": 4}, "added_cations_1e14_per_cm2": {"La": 3.63}, "method": "Learned potentials made this structure. NEP89 quenched the two films, and PET-MAD relaxed them, and then, with every mass set to 25 u, melted the middle of the stack at 5000 K, held it at 3200 K for 4.5 ps, cooled it to 1400 K in 9 ps and then to 100 K, and relaxed it. r²SCAN at 500 eV (PAW, Γ point, dipole correction) then relaxed it for up to 12 steps, towards 0.12 eV/Å. Atoms tagged 0 stayed where the potentials put them, and those tagged 2 moved as one body. The undoped stacks' and crystalline oxides' values were calculated beforehand in the DFT code, with the same PAW files. A threshold shift is the vacuum step of a blank, which is the same stack with a layer of HfO₂, less this stack's. The blank's layer has as many cations as this one. What HSE06 adds to the blank is taken from a blank with eight. No cell was tested for whether bonds still join the silica to the hafnia.", "check_against_measurements": "At this dose the method failed its check. With La, Al and Y, mean shifts from the blank were 0.165 V off, where predicting no shift gives 0.166, though the three came out in the measured order. From the stack with no layer, which wasn't the check's zero, they were 0.05 V off. The measured values were interpolated or scaled from other doses, and the other elements and quantities are unchecked at this one. Measured with La alone, in other stacks: −55 mV for each 10¹⁴/cm² (Suarez-Segovia et al., IEEE Electron Device Letters), and −0.35 V from a cap of unknown dose (Sato et al., VLSI Symposium 2008).", "limits": "There is no silicon channel, gate metal or fixed charge, and the layer was put at the interface by hand. The potentials have no explicit long-range electrostatics. PET-MAD's energies favour large dipoles more than r²SCAN's do, so it probably exaggerates differences between layers. The slab's free faces can set its gap. The melt's height is fixed by an assumed volume for each oxide, which the added thickness mostly repeats.", "note": "This is one small glass. Its step scatters from glass to glass by 0.6 to 1.2 V, depending on the layer, so only the mean of many is a prediction. A state's shares are as the DFT code divides it among the atoms, and another division would give other shares.", "zero_of_the_shifts": "The blank only adds HfO₂ to HfO₂, which should shift nothing, yet its vacuum step lies 0.21 ± 0.05 V from that of the stack with no layer, for an unknown cause. So the zero of these shifts is unsure by about that much, and those from the blank were mostly more negative than the measured ones.", "threshold_shift_of_all_cells_V": {"mean": -0.358, "standard_error": 0.069, "cells": 128, "mean_from_the_stack_with_no_layer": -0.145}, "r2SCAN": {"vacuum_step_hafnia_less_silica_eV": -1.102, "slab_gap_eV": 4.446, "highest_filled_state_shares": {"O": 0.95, "Si": 0.03, "Hf": 0.0, "La": 0.02}, "lowest_empty_state_shares": {"O": 0.39, "Si": 0.0, "Hf": 0.59, "La": 0.01}, "threshold_shift_V": -0.78, "largest_force_left_eV_per_angstrom": 0.095, "dopants": {"La": {"effective_coordination_number": 4.8, "oxygen_bond_angstrom": 2.393, "share_of_its_oxygens_on_Si": 0.61, "share_of_its_oxygens_on_Hf": 0.56}}, "Si_O_Si_bridges": 42, "oxygens_on_one_Si": 12, "O_O_bonds": 0}, "structure_from_the_learned_potentials": {"cell_angstrom": [10.5, 10.5, 28.0], "elements": "O O Si O O O O Si O O O Si O O O Si O Si Si O O O O O O O Si O Si Si O O O Si O O Si O Si O Si O O O O Si O O Si O Si O O O O Si O O Si O O Si Si O O Si Si O Si Si O O O Hf O Hf O Hf Hf Hf Hf Hf O O O O O Hf O O O O O O O Hf O Hf O Hf O Hf O O Hf O Hf O Hf O O O Hf O O O O Hf O O O O O Hf O Hf Hf O O O Hf O Hf O O O O Hf O Hf O O O O O O La O O La O La O La", "tags": "0111011001111001111101001101100101010000011001100000110001111011000011011112221212222212111212112221222111221211112221221212112112111111222221211111111111", "positions_angstrom": [[8.967, 6.445, 8.304], [9.837, 9.051, 12.373], [2.302, 4.165, 11.819], [5.019, 6.863, 9.774], [9.405, 0.626, 8.19], [10.435, 6.554, 12.16], [9.457, 4.81, 10.501], [9.169, 3.607, 6.435], [5.308, 5.463, 5.476], [5.836, 5.412, 14.356], [4.073, 8.853, 14.907], [0.412, 7.902, 12.867], [3.681, 10.122, 12.584], [7.286, 8.563, 8.068], [1.901, 3.538, 7.717], [10.104, 0.195, 12.229], [5.938, 0.021, 13.95], [2.071, 4.387, 9.047], [8.732, 0.135, 9.522], [2.784, 9.736, 10.018], [4.008, 9.13, 7.557], [3.67, 4.695, 9.226], [6.119, 5.39, 7.909], [0.86, 5.498, 8.977], [5.825, 2.303, 10.713], [5.939, 3.081, 13.169], [3.455, 10.267, 8.552], [8.836, 4.753, 13.127], [2.424, 9.802, 11.623], [6.698, 5.622, 6.357], [3.082, 10.198, 5.395], [9.275, 0.707, 10.924], [2.336, 0.606, 7.728], [4.332, 10.286, 14.093], [7.866, 4.524, 6.01], [9.314, 0.751, 13.501], [9.377, 0.523, 6.563], [7.292, 7.122, 6.001], [1.704, 3.716, 6.114], [3.676, 7.601, 5.261], [1.979, 0.696, 6.134], [1.196, 0.359, 11.937], [5.761, 7.242, 12.297], [3.804, 6.419, 7.441], [4.608, 0.813, 9.075], [5.309, 3.43, 11.717], [7.24, 0.654, 9.241], [8.884, 2.026, 6.111], [8.414, 7.812, 8.978], [9.402, 3.874, 8.02], [4.685, 5.792, 8.632], [0.396, 0.261, 5.986], [1.798, 3.568, 10.38], [2.36, 7.048, 16.175], [2.661, 4.949, 5.551], [9.754, 5.168, 8.925], [0.123, 4.007, 5.753], [2.798, 5.66, 12.158], [5.6, 3.819, 14.577], [5.915, 4.873, 11.173], [7.543, 7.172, 10.351], [7.172, 8.71, 6.434], [10.001, 4.972, 12.06], [6.002, 10.101, 11.142], [8.358, 9.813, 6.065], [4.127, 9.036, 5.94], [3.829, 6.07, 5.858], [2.122, 2.226, 5.558], [6.115, 6.488, 10.91], [5.871, 0.801, 10.105], [5.762, 9.239, 5.768], [9.218, 9.034, 9.617], [5.558, 7.744, 17.177], [7.176, 3.465, 17.536], [9.076, 4.507, 16.977], [3.93, 9.469, 21.204], [0.428, 5.588, 22.684], [2.177, 1.632, 22.307], [3.633, 8.352, 16.943], [7.426, 4.225, 21.214], [5.524, 6.133, 18.624], [2.178, 6.885, 22.312], [9.168, 5.635, 20.732], [7.43, 8.033, 22.739], [9.166, 0.384, 20.721], [0.428, 8.031, 22.735], [3.922, 9.708, 18.911], [0.428, 4.222, 21.209], [9.302, 9.659, 16.89], [3.353, 1.488, 17.675], [7.452, 9.889, 19.028], [5.681, 8.355, 20.923], [6.386, 10.28, 16.76], [2.177, 5.634, 20.729], [0.591, 6.848, 18.229], [7.475, 8.452, 16.993], [7.425, 2.78, 22.736], [7.427, 9.471, 21.204], [9.174, 3.109, 20.92], [9.192, 5.921, 18.555], [9.177, 8.355, 20.92], [0.427, 9.47, 21.206], [7.422, 0.338, 22.678], [7.488, 7.076, 18.667], [2.85, 2.421, 15.994], [0.371, 9.624, 19.134], [9.174, 1.634, 22.306], [5.676, 3.108, 20.923], [2.076, 0.277, 18.616], [5.679, 5.637, 20.73], [3.99, 4.607, 19.123], [0.321, 4.439, 19.079], [0.114, 3.147, 17.359], [7.605, 4.503, 19.165], [3.929, 0.335, 22.677], [2.179, 3.105, 20.917], [0.428, 2.778, 22.73], [9.318, 0.304, 18.572], [5.675, 0.385, 20.719], [3.928, 8.03, 22.734], [5.985, 2.191, 18.361], [2.178, 8.355, 20.92], [3.612, 7.009, 18.508], [5.679, 6.884, 22.317], [7.485, 8.152, 14.983], [2.228, 5.487, 18.554], [5.676, 1.631, 22.307], [3.579, 0.962, 14.869], [1.888, 9.497, 17.028], [0.42, 0.337, 22.677], [5.643, 0.338, 18.52], [6.8, 3.127, 15.488], [0.473, 8.025, 16.529], [0.349, 7.81, 14.487], [1.867, 8.371, 12.263], [0.496, 1.605, 18.606], [7.425, 5.588, 22.694], [9.177, 6.885, 22.316], [3.925, 2.777, 22.736], [3.928, 4.222, 21.211], [2.175, 0.382, 20.724], [1.957, 4.095, 17.114], [3.928, 5.587, 22.686], [8.709, 1.919, 17.379], [0.891, 2.172, 15.826], [9.12, 7.078, 16.737], [3.884, 6.646, 13.803], [6.042, 5.047, 17.097], [4.073, 3.741, 15.084], [7.804, 0.927, 15.167], [3.698, 3.315, 12.028], [7.21, 9.02, 12.622], [0.811, 4.07, 12.542], [8.073, 5.811, 14.912]]}, "structure_after_r2SCAN": {"cell_angstrom": [10.5, 10.5, 28.0], "elements": "O O Si O O O O Si O O O Si O O O Si O Si Si O O O O O O O Si O Si Si O O O Si O O Si O Si O Si O O O O Si O O Si O Si O O O O Si O O Si O O Si Si O O Si Si O Si Si O O O Hf O Hf O Hf Hf Hf Hf Hf O O O O O Hf O O O O O O O Hf O Hf O Hf O Hf O O Hf O Hf O Hf O O O Hf O O O O Hf O O O O O Hf O Hf Hf O O O Hf O Hf O O O O Hf O Hf O O O O O O La O O La O La O La", "tags": "0111011001111001111101001101100101010000011001100000110001111011000011011112221212222212111212112221222111221211112221221212112112111111222221211111111111", "positions_angstrom": [[8.967, 6.445, 8.304], [9.954, 9.157, 12.307], [2.371, 4.257, 11.808], [5.009, 6.923, 9.718], [9.405, 0.626, 8.19], [10.546, 6.672, 12.045], [9.48, 4.846, 10.512], [9.169, 3.607, 6.435], [5.308, 5.463, 5.476], [6.103, 5.757, 14.181], [4.344, 9.178, 14.76], [0.519, 8.004, 12.795], [3.768, 10.379, 12.476], [7.286, 8.563, 8.068], [1.901, 3.538, 7.717], [10.203, 0.297, 12.141], [6.136, 0.334, 13.734], [2.072, 4.39, 9.049], [8.7, 0.161, 9.505], [2.814, 9.715, 9.986], [4.008, 9.13, 7.557], [3.673, 4.7, 9.224], [6.119, 5.39, 7.909], [0.86, 5.498, 8.977], [5.823, 2.344, 10.714], [6.067, 3.286, 13.12], [3.455, 10.267, 8.552], [8.946, 4.92, 13.149], [2.516, 9.921, 11.578], [6.698, 5.622, 6.357], [3.082, 10.198, 5.395], [9.258, 0.749, 10.894], [2.336, 0.606, 7.728], [4.535, 10.597, 13.924], [7.866, 4.524, 6.01], [9.527, 0.907, 13.439], [9.377, 0.523, 6.563], [7.292, 7.122, 6.001], [1.704, 3.716, 6.114], [3.676, 7.601, 5.261], [1.979, 0.696, 6.134], [1.274, 0.471, 11.799], [5.755, 7.415, 12.202], [3.804, 6.419, 7.441], [4.608, 0.813, 9.075], [5.346, 3.52, 11.682], [7.241, 0.75, 9.188], [8.884, 2.026, 6.111], [8.414, 7.812, 8.978], [9.402, 3.874, 8.02], [4.685, 5.792, 8.632], [0.396, 0.261, 5.986], [1.831, 3.593, 10.402], [2.629, 7.453, 15.985], [2.661, 4.949, 5.551], [9.754, 5.168, 8.925], [0.123, 4.007, 5.753], [2.892, 5.75, 12.118], [5.832, 4.197, 14.445], [5.913, 4.961, 11.104], [7.554, 7.187, 10.329], [7.172, 8.71, 6.434], [10.077, 5.084, 12.042], [6.045, 10.11, 11.044], [8.358, 9.813, 6.065], [4.127, 9.036, 5.94], [3.829, 6.07, 5.858], [2.122, 2.226, 5.558], [6.098, 6.581, 10.868], [5.883, 0.855, 10.072], [5.762, 9.239, 5.768], [9.179, 9.06, 9.627], [5.843, 8.263, 17.151], [7.472, 3.878, 17.413], [9.372, 4.936, 16.825], [4.251, 9.932, 21.051], [0.75, 6.05, 22.531], [2.498, 2.095, 22.154], [3.896, 8.769, 16.776], [7.747, 4.688, 21.061], [5.831, 6.6, 18.479], [2.5, 7.347, 22.159], [9.489, 6.098, 20.579], [7.751, 8.495, 22.586], [9.487, 0.847, 20.568], [0.749, 8.493, 22.582], [4.218, 10.148, 18.772], [0.749, 4.684, 21.056], [9.606, 10.072, 16.752], [3.637, 1.886, 17.477], [7.757, 10.338, 18.871], [6.002, 8.817, 20.77], [6.68, 10.738, 16.611], [2.498, 6.097, 20.576], [0.903, 7.26, 18.071], [7.768, 8.887, 16.905], [7.747, 3.242, 22.584], [7.749, 9.933, 21.051], [9.496, 3.571, 20.767], [9.489, 6.343, 18.425], [9.498, 8.817, 20.767], [0.748, 9.932, 21.053], [7.744, 0.8, 22.525], [7.788, 7.518, 18.585], [3.102, 2.798, 15.8], [0.678, 10.067, 18.984], [9.495, 2.097, 22.153], [5.997, 3.571, 20.77], [2.377, 0.694, 18.46], [6.0, 6.099, 20.578], [4.316, 5.045, 18.966], [0.628, 4.864, 18.921], [0.407, 3.569, 17.181], [7.926, 4.921, 19.022], [4.25, 0.798, 22.524], [2.501, 3.568, 20.764], [0.749, 3.241, 22.577], [9.62, 0.744, 18.402], [5.996, 0.848, 20.566], [4.25, 8.492, 22.582], [6.254, 2.639, 18.24], [2.499, 8.818, 20.767], [3.874, 7.411, 18.307], [6.001, 7.346, 22.164], [7.689, 8.514, 14.908], [2.538, 5.875, 18.398], [5.997, 2.093, 22.154], [3.843, 1.318, 14.702], [2.167, 9.895, 16.88], [0.741, 0.8, 22.524], [5.93, 0.781, 18.368], [7.003, 3.538, 15.398], [0.734, 8.41, 16.402], [0.431, 7.891, 14.407], [2.002, 8.504, 12.287], [0.81, 2.03, 18.415], [7.746, 6.051, 22.541], [9.498, 7.348, 22.163], [4.246, 3.24, 22.584], [4.249, 4.684, 21.058], [2.496, 0.845, 20.571], [2.271, 4.478, 16.956], [4.249, 6.05, 22.533], [8.989, 2.357, 17.238], [1.149, 2.608, 15.628], [9.379, 7.511, 16.669], [3.95, 6.832, 13.75], [6.441, 5.557, 16.944], [4.291, 4.194, 14.946], [7.946, 1.355, 14.95], [3.749, 3.385, 12.038], [7.296, 9.129, 12.548], [0.888, 4.202, 12.544], [8.319, 6.185, 14.881]]}, "run_times": ["melt and quench of 2 cells with the learned potential PET-MAD, 64 runs (154 atoms): 1,943 to 4,357 s each on 4 vCPUs (AMD EPYC, Intel Xeon).", "r²SCAN relaxation, 128 runs (154 atoms): 103 to 865 s each on 16 vCPUs (AMD EPYC, Intel Xeon).", "HSE06 single point, 4 runs (154 atoms): 361 to 417 s each on 16 vCPUs (AMD EPYC)."]}